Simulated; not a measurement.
{"formula": "BaSr3Au4", "space_group": "Im-3m", "property": "Mössbauer parameters", "of": {"nucleus": "197Au"}, "method": {"name": "r²SCAN", "program": "dft", "known_error": "Those of linear gold(I) were 11 to 38% too small, and those of square-planar gold(III) up to 1.9 mm/s off, most of all where the measured one is near zero."}, "notes": ["Spin–orbit coupling is left out, which can move the gradients at and beside Au. In our tests it moved some heavy elements' by next to nothing, and Bi's in Bi₂Se₃ by over half.", "The line was fitted to shifts from −1.47 to +2.45 mm/s, so one outside that range may be further off."], "structure": {"cell": {"a": 7.707}, "sites": [["Ba", "2a", 0, 0, 0], ["Sr", "6b", 0, 0.5, 0.5], ["Au", "8c", 0.25, 0.25, 0.25]], "relaxed_in": "r²SCAN", "starting_structure": "a calculated one from the Alexandria database"}, "values": {"sites": {"Au": {"isomer_shift_mm_per_s": null, "quadrupole_splitting_mm_per_s": 0.96, "Vzz_1e21_V_per_m2": 9.06, "asymmetry": 0, "Vzz_axis": "along ⟨111⟩ (towards a neighbouring Ba)"}}}, "ground_state": {"method": "r²SCAN", "program": "dft", "energy_above_hull_meV_per_atom": 58, "magnetic_order": "none"}, "notes_on_the_results": {"notes": ["The parameters are for atoms at rest. Velocities are for the γ ray of 77.3 keV. The splitting has the sign of eQVzz, for the ground level's tabulated quadrupole moment Q of +547 mb (Stone, IAEA, INDC(NDS)-0833, 2021).", "At Au the isomer shift comes out as +7.06 mm/s.", "By Löwdin's projections in the DFT code, Au's d orbitals hold 9.71 electrons, and dxy + dx²−y² − (dxz + dyz)/2 − dz² is +0.01, with z along the axis of Vzz. These counts move charge from anions to cations, so they compare only between sites with like neighbours, and to about 0.03 electron. A positive imbalance makes Vzz more positive, but uneven p orbitals, which aren't counted, often outweigh it.", "The isomer shift is against a source in Pt, from the density at the nucleus by a straight line that is fitted to the measured shifts of 12 sites. It misses those by nearly a fifth of their range, so the shift isn't given as a value."]}, "run_times": {"this_property": ["r²SCAN single point with electric field gradients (8 atoms, 12×12×12 k-mesh): 18 s on 4 vCPUs (Intel Xeon).", "r²SCAN single point with electric field gradients on a coarser k-mesh as a check (8 atoms, 10×10×10 k-mesh): 14 s on 4 vCPUs (Intel Xeon).", "r²SCAN single point (8 atoms, 8×8×8 k-mesh): 16 s on 4 vCPUs (AMD EPYC).", "Together these used 3.2 vCPU-minutes."]}}